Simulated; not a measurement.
{"formula": "ZrZnGe", "space_group": "P4/nmm", "property": "orbital make-up of the electronic states", "method": {"name": "r²SCAN, with Löwdin's projections of the states", "program": "our DFT code", "known_error": "In our tests on 61 crystals, our DFT code and VASP agreed within 0.05 eV on a centre and 1 point on a share nine times in ten, but another choice of orbitals often changes a share by 10 to 60% of itself, and typically moves a centre by 0.1 eV, or by 0.3 for an early metal's d and 0.7 for a metal's p."}, "notes": ["Our DFT code projects the states on free atoms' orbitals, made orthogonal by Löwdin's method, and our own script averages over energy, so counts and shares are approximate.", "A shell's centre is the mean energy of the middle 80% of its filled states, over all its element's atoms, and its marks are the means around their 10% and 90% points. Its count includes its share of the bonds, so a formally empty shell has one too.", "In our tests against measurement (in arXiv:1505.05245 and arXiv:2007.11150), r²SCAN put the d states of Zn and Cd 1.6 to 3.2 eV too high.", "Energies are from the Fermi level, and states are counted down to −17 eV. A shell may have gaps between its marks, so its centre is a mean and needn't be a level. Weight in a distant band can pull a mark far out, and the centre too.", "Densities of states are of both spins, and are converged to about 5%, except beside narrow peaks and in dips. Those at the Fermi level are averaged over about 0.1 eV, so beside a steep edge they take in its tail.", "The rest of the states lies in shells that aren't named, such as most elements' outer s, or in no orbital, as between the atoms. Most metals' empty p shells aren't projected on, so their neighbours' counts and shares take in part of that weight."], "values": {"filled_shells": {"Zr 4d": {"electrons_per_atom": 3.4, "centre_eV": -2.44, "lower_mark_eV": -6.8, "upper_mark_eV": -0.6}, "Zn 3d": {"electrons_per_atom": 9.9, "centre_eV": -8.26, "lower_mark_eV": -8.7, "upper_mark_eV": -7.9}, "Ge 4s": {"electrons_per_atom": 1.4, "centre_eV": -9.74, "lower_mark_eV": -11.2, "upper_mark_eV": -5.6}, "Ge 4p": {"electrons_per_atom": 3.4, "centre_eV": -3.85, "lower_mark_eV": -6.9, "upper_mark_eV": -2.1}}, "states_at_the_fermi_level_per_eV_per_atom": 0.32, "mean_states_per_eV_per_atom_in_ranges_from_the_fermi_level": {"−1.5 to 0 eV": 0.38, "−0.3 to 0 eV": 0.26, "0 to 0.3 eV": 0.46, "0 to 1.5 eV": 0.49}, "shares_at_the_fermi_level_percent": {"Zr 4d": 72, "Ge 4p": 10, "Ge 4s": 3, "Zn 3d": 1, "the rest": 14}, "states_at_the_fermi_level_per_eV_per_atom_of_its_element": {"Zr 4d": 0.69, "Zn 3d": 0.012, "Ge 4s": 0.028, "Ge 4p": 0.097}}, "structure": {"origin_choice": 2, "cell": {"a": 3.827, "c": 7.037}, "sites": [["Zr", "2c", 0.25, 0.25, 0.3497], ["Zn", "2a", 0.75, 0.25, 0], ["Ge", "2c", 0.25, 0.25, 0.7403]], "relaxed_in": "r²SCAN", "starting_structure": "a calculated one from the Alexandria database"}, "ground_state": {"method": "r²SCAN", "program": "our DFT code", "energy_above_hull_meV_per_atom": 56, "magnetic_order": "none"}, "notes_on_the_results": {"notes": ["Within 1.5 eV of the Fermi level the density of states, per eV and atom and averaged over about 0.1 eV, is highest (0.78) at −1.45 eV. It stays above half of that from −1.73 to −1.12 eV, which reaches beyond those 1.5 eV. Within 1.5 eV of the Fermi level it is lowest (0.24) at −0.35 eV.", "The remaining notes are on the crystal's structure and ground state.", "The crystal lies 56 meV per atom above another structure of this formula, one built by analogy with a form of HfCuGe, in space group I4/mmm."]}, "run_times": {"this_property": ["Our DFT code, r²SCAN single point with density of states (6 atoms, 405 k-points, 2,890-point k-mesh for the density of states): 36 s on 4 vCPUs (Intel Xeon)."]}}